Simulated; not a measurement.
{"subject": "Diffusion of O as an interstitial, or on a site beside an interstitial N atom, along the Σ9 (221)[1-10] symmetric tilt boundary of TiN (rock salt)", "series": ["Interstitials diffusing along the Σ9 (221)[1-10] symmetric tilt boundary of TiN (rock salt), in which the moving element changes", "Diffusion of O as an interstitial, or on a site beside an interstitial N atom, along grain boundaries of TiN (rock salt), in which the boundary changes"], "method": "Plane-wave PAW r²SCAN, at a cutoff of 540 eV, with no spin–orbit coupling, zero-point energy, tunnelling or entropy. The periodic cell has 272 sites and one defect, 10.8 Å from its images. Its size is fixed, as are the atoms at its second boundary, 12.6 Å away. The perfect crystal's cell has 128 sites, and meshes that are about as dense. A learned potential proposed the defect's forms and the hops between them, some of several atoms at once, within about 4.5 Å of the boundary. An optimiser of ours then relaxed on r²SCAN's forces the forms that might be lowest, and the forms and saddles of the lowest routes, aiming at 0.03 eV/Å, on 4 k-points and with a Gaussian smearing of 0.25 eV. Those runs had no spin. It passed by those of the host's hops that the potential, corrected by the case's DFT results, put about 0.3 eV or more under their route's top. Hops in which atoms pass from site to site in a ring round the cell were left out. Each relaxed hop was traced from end to end, in steps that move no atom by more than about 1 Å, so a short one may have no points but its ends and its top. No frequencies were calculated. Each energy is a single point on 24 k-points, with a search for lower electronic states, extrapolated from a smearing of 0.15 eV. There the program solves a few k-points and interpolates to the rest, and the search's trials take a coarser mesh. The other methods are such single points on r²SCAN's deciding structures, on 24 k-points, scaled to their own volume of TiN: PBEsol (510 eV, lengths × 0.9931) and RPBE (510 eV, lengths × 1.01). Lengths, charges and moments are r²SCAN's. A route is a chain of hops that carries O on without end, at least partly along the named direction, and its migration barrier is its highest point over that defect's lowest form. A guest and its vacancy or extra atom travel together, within about half the cell's width, so routes on which they part are left out. Of the host's atoms only N was sent from site to site, so forms and routes with antisites weren't sought, though any that turned up count. They could raise or lower the barrier. Each migration barrier counts from the lowest state in its own cell, so where the boundary binds the mover it can have a higher one than the crystal and still carry more.", "known_errors": "In random cases without a gap, a second search, twice as hard and on another potential, changed the easiest direction's value by 0.03 eV on average (2% of the mean value), and by over 0.1 eV in 4 of 32, and the other direction's by 0.02 eV on average (1% of the mean value), and by over 0.1 eV in 3 of 32. In tests, mostly of metals' grain boundaries, a new search in a cell of about twice the area changed the easiest direction's value by 0.15 eV on average (8% of the mean value), and by over 0.1 eV in 7 of 12, and the other direction's by 0.13 eV on average (6% of the mean value), and by over 0.1 eV in 3 of 11. One ordered boundary or interface at 0 K isn't a real one, which is more disordered and has many routes.", "lab_check": "Too few measurements could be compared to pass or fail our migration barriers in conducting compounds. The mean error of r²SCAN was 1.56 eV for 3 loosely measured activation energies of guests in films of TiN (205% of their size, with all of ours too high). Such measurements disagree widely, and a film may have open gaps between its grains.", "clean_boundary": {"method": "r²SCAN", "crystal": "rock salt", "sigma": 9, "disorientation_deg": 38.94, "energy_J_m2": 2.4, "excess_volume_A": 0.6, "roomiest_hole_radius_A": 1.98, "roomiest_hole_radius_in_the_bulk_A": 1.83, "repeat_in_coincidence_cells": 2, "found_by": "A search of 5,439 trials on interatomic potentials, ranked by the learned PET-MAD, varied the grains' slide, the boundary's number of atoms and its repeat, at the crystal's composition. r²SCAN relaxed the lowest candidates, and this is the lowest of those that ended soundly, or the simplest that ties with it. Another form lies within 3% of its energy."}, "in_the_perfect_crystal": [{"defect": "O as an interstitial, or on a site beside an interstitial N atom", "searched": {"PET-MAD": {"starts": 62, "forms": 8, "paths": 339}, "r²SCAN": {"forms": 6, "paths": 11, "further_tops_looked_at": 10}}, "forms": [{"form": "A", "O": {"neighbours_A": {"Ti": [1.89, 1.89, 1.89, 1.89], "N": [2.14, 2.14, 2.14, 2.14]}, "next_atom_beyond_those_A": 3.5, "Voronoi_volume_A3": 6.9, "from_the_nearest_N_site_A": 1.83, "Bader_charge_e": -1.13}, "over_the_lowest_form_eV": {"r²SCAN": 0.0}}, {"form": "B", "O": {"neighbours_A": {"Ti": [1.98, 1.98, 1.98], "N": [2.18]}, "next_atom_beyond_those_A": 2.53, "Voronoi_volume_A3": 9.9, "from_the_nearest_N_site_A": 0.5, "Bader_charge_e": -1.33}, "N_atom_farthest_off_a_site": {"neighbours_A": {"Ti": [1.87, 1.87, 1.87, 1.91], "N": [2.18, 2.18, 2.18], "O": [2.18]}, "next_atom_beyond_those_A": 3.41, "Voronoi_volume_A3": 7.1, "from_the_nearest_N_site_A": 1.68}, "O_to_that_A": 2.18, "host_atoms_well_off_their_sites": 1, "over_the_lowest_form_eV": {"r²SCAN": 0.58}}], "main_hops": [{"hop": 1, "between_forms": ["A", "B"], "atoms_that_move_A": [["N", 1.37], ["O", 1.33]], "O_at_the_top": {"neighbours_A": {"Ti": [1.89, 1.89, 1.89, 2.34], "N": [2.2, 2.33, 2.33, 2.33]}, "next_atom_beyond_those_A": 3.02, "Voronoi_volume_A3": 8.7, "Bader_charge_e": -1.22}, "top_over_its_two_ends_eV": {"r²SCAN": [1.3, 0.73]}, "top_over_the_lowest_form_eV": {"r²SCAN": 1.3}}, {"hop": 2, "between_forms": ["B", "one that isn't listed"], "atoms_that_move_A": [["N", 1.59]], "N_at_the_top": {"neighbours_A": {"Ti": [1.87, 1.87, 1.87, 2.33], "O": [2.2], "N": [2.38, 2.38, 2.38]}, "next_atom_beyond_those_A": 3.0, "Voronoi_volume_A3": 8.7, "Bader_charge_e": -1.39}, "top_over_the_lowest_form_eV": {"r²SCAN": 1.3}}], "lowest_route_in_any_direction": {"hops_in_a_repeat": 4, "repeat_A": 3.0, "highest_hop": 2, "migration_barrier_eV": {"r²SCAN": 1.3, "RPBE": 1.1}}}], "at_the_boundary": [{"defect": "O as an interstitial, or on a site beside an interstitial N atom", "searched": {"PET-MAD": {"starts": 245, "forms": 173, "paths": 1075}, "r²SCAN": {"forms": 19, "paths": 10, "further_tops_looked_at": 13}}, "forms": [{"form": "A", "O": {"height_A": 1.14, "neighbours_A": {"Ti": [1.91, 1.92, 2.1, 2.11], "N": [2.22]}, "next_atom_beyond_those_A": 2.62, "Voronoi_volume_A3": 10.1, "from_the_nearest_N_site_A": 1.83, "Bader_charge_e": -1.26}, "over_the_lowest_form_eV": {"r²SCAN": 0.0}}, {"form": "B", "O": {"height_A": 1.15, "neighbours_A": {"Ti": [1.91, 1.93, 2.1, 2.1], "N": [2.22]}, "next_atom_beyond_those_A": 2.61, "Voronoi_volume_A3": 10.3, "from_the_nearest_N_site_A": 0.46, "Bader_charge_e": -1.26}, "N_atom_farthest_off_a_site": {"height_A": 1.07, "neighbours_A": {"Ti": [1.89, 1.92, 2.01, 2.03], "O": [2.22]}, "next_atom_beyond_those_A": 2.69, "Voronoi_volume_A3": 10.1, "from_the_nearest_N_site_A": 1.76}, "O_to_that_A": 2.22, "host_atoms_well_off_their_sites": 2, "over_the_lowest_form_eV": {"r²SCAN": 0.05}}, {"form": "C", "O": {"height_A": 1.15, "neighbours_A": {"Ti": [1.91, 1.93, 2.1, 2.1], "N": [2.22]}, "next_atom_beyond_those_A": 2.61, "Voronoi_volume_A3": 10.3, "from_the_nearest_N_site_A": 1.84, "Bader_charge_e": -1.26}, "host_atoms_well_off_their_sites": 2, "over_the_lowest_form_eV": {"r²SCAN": 0.07}}, {"form": "D", "O": {"height_A": 1.14, "neighbours_A": {"Ti": [1.9, 1.93, 2.1, 2.11], "N": [2.21]}, "next_atom_beyond_those_A": 2.62, "Voronoi_volume_A3": 10.3, "from_the_nearest_N_site_A": 1.83, "Bader_charge_e": -1.26}, "host_atoms_well_off_their_sites": 1, "over_the_lowest_form_eV": {"r²SCAN": 0.09}}, {"form": "E", "O": {"height_A": 0.03, "neighbours_A": {"Ti": [2.11, 2.11, 2.16, 2.21, 2.21]}, "next_atom_beyond_those_A": 2.91, "Voronoi_volume_A3": 11.6, "from_the_nearest_N_site_A": 0.03, "Bader_charge_e": -1.4}, "N_atom_farthest_off_a_site": {"height_A": 1.06, "neighbours_A": {"Ti": [1.9, 1.91, 2.0, 2.06], "N": [2.14]}, "next_atom_beyond_those_A": 2.7, "Voronoi_volume_A3": 9.7, "from_the_nearest_N_site_A": 1.75}, "O_to_that_A": 3.13, "host_atoms_well_off_their_sites": 1, "over_the_lowest_form_eV": {"r²SCAN": 0.6}}, {"form": "F", "O": {"height_A": 1.15, "neighbours_A": {"Ti": [1.92, 1.93, 2.07, 2.1], "N": [2.24]}, "next_atom_beyond_those_A": 2.64, "Voronoi_volume_A3": 10.4, "from_the_nearest_N_site_A": 1.84, "Bader_charge_e": -1.27}, "host_atoms_well_off_their_sites": 1, "over_the_lowest_form_eV": {"r²SCAN": 2.25}}], "main_hops": [{"hop": 1, "between_forms": ["C", "B"], "atoms_that_move_A": [["O", 2.99]], "O_at_the_top": {"height_A": 0.94, "neighbours_A": {"Ti": [1.77, 1.95]}, "next_atom_beyond_those_A": 2.32, "Voronoi_volume_A3": 10.7, "Bader_charge_e": -1.18}, "top_over_its_two_ends_eV": {"r²SCAN": [2.29, 2.31]}, "top_over_the_lowest_form_eV": {"r²SCAN": 2.36}}, {"hop": 2, "between_forms": ["one that isn't listed", "one that isn't listed"], "atoms_that_move_A": [["O", 2.97]], "O_at_the_top": {"height_A": 0.72, "neighbours_A": {"Ti": [1.75, 1.97]}, "next_atom_beyond_those_A": 2.19, "Voronoi_volume_A3": 10.9, "Bader_charge_e": -1.19}, "top_over_the_lowest_form_eV": {"r²SCAN": 2.37}}, {"hop": 3, "between_forms": ["F", "E"], "atoms_that_move_A": [["O", 3.13]], "O_at_the_top": {"height_A": 0.69, "neighbours_A": {"Ti": [1.79, 2.06, 2.28], "N": [2.22]}, "next_atom_beyond_those_A": 2.48, "Voronoi_volume_A3": 11.8, "Bader_charge_e": -1.24}, "top_over_its_two_ends_eV": {"r²SCAN": [2.18, 3.84]}, "top_over_the_lowest_form_eV": {"r²SCAN": 4.44}}, {"hop": 4, "between_forms": ["A", "F"], "atoms_that_move_A": [["N", 3.12]], "N_at_the_top": {"height_A": 0.59, "neighbours_A": {"Ti": [1.84, 1.93, 2.12], "N": [2.13]}, "next_atom_beyond_those_A": 2.58, "Voronoi_volume_A3": 11.3, "Bader_charge_e": -1.43}, "top_over_its_two_ends_eV": {"r²SCAN": [4.47, 2.22]}, "top_over_the_lowest_form_eV": {"r²SCAN": 4.47}}], "lowest_route_along_[1-10]": {"highest_hop": 2, "migration_barrier_eV": {"r²SCAN": 2.37, "PBEsol": 2.36, "RPBE": 2.08}}, "lowest_route_along_[11-4]": {"hops_in_a_repeat": 7, "repeat_A": {"[1-10]": 5.98, "[11-4]": 8.98}, "highest_hop": 4, "migration_barrier_eV": {"r²SCAN": 4.47, "PBEsol": 4.38, "RPBE": 4.03}}}], "result": {"in the perfect crystal": {"migration_barrier_eV": {"r²SCAN": 1.3, "RPBE": 1.1}}, "along [1-10]": {"migration_barrier_eV": {"r²SCAN": 2.37, "PBEsol": 2.36, "RPBE": 2.08}}, "along [11-4]": {"migration_barrier_eV": {"r²SCAN": 4.47, "PBEsol": 4.38, "RPBE": 4.03}}, "segregation_energy_eV_negative_if_bound": {"r²SCAN": -5.93, "PBEsol": -5.65, "RPBE": -5.4}, "easiest_top_over_the_lowest_state_in_the_perfect_crystal_eV": {"r²SCAN": -3.56, "PBEsol": -3.29, "RPBE": -3.31}, "easiest_direction_less_the_perfect_crystal_eV": {"r²SCAN": 1.07, "RPBE": 0.98}, "with_the_segregation_energy_counted": {"about": "That difference plus the segregation energy is the change in the activation energy of the flux that this defect carries, while it's dilute and in equilibrium with the perfect crystal. A strongly bound one soon fills its sites, and then gains less. Another defect may carry more.", "easiest_direction_less_the_perfect_crystal_eV": {"r²SCAN": -4.86, "RPBE": -4.41}}, "log10_rates": {"about": "The common logarithm of (kT/h) exp(−E/kT), per second, with that migration barrier as E. The prefactor is assumed, and entropies and correlation are left out, so it may be off by a few powers of ten. It's for a defect that is already there.", "at_100_C": {"easiest direction": {"r²SCAN": -19.1, "PBEsol": -19.0, "RPBE": -15.2, "spread": 3.9}, "perfect crystal": {"r²SCAN": -4.7, "RPBE": -2.0}}, "at_400_C": {"easiest direction": {"r²SCAN": -4.6, "PBEsol": -4.5, "RPBE": -2.4, "spread": 2.2}, "perfect crystal": {"r²SCAN": 3.4, "RPBE": 4.9}}}}, "structures": {"of": "O as an interstitial, or on a site beside an interstitial N atom, at the boundary, relaxed in r²SCAN", "cell_A": [[5.9852, 8.9778, 0.0], [-5.9852, 8.9778, 0.0], [0.0, 0.0, 25.1894]], "boundary_at_z_A": 12.59, "symbols": "Ti Ti Ti Ti Ti Ti Ti Ti Ti Ti Ti Ti Ti Ti Ti Ti N N N N N N N N N N N N N N N N Ti Ti Ti Ti Ti Ti Ti Ti Ti Ti Ti Ti Ti Ti Ti Ti Ti Ti Ti Ti Ti Ti Ti Ti Ti Ti Ti Ti Ti Ti Ti Ti Ti Ti Ti Ti Ti Ti Ti Ti Ti Ti Ti Ti Ti Ti Ti Ti Ti Ti Ti Ti Ti Ti Ti Ti Ti Ti Ti Ti Ti Ti Ti Ti Ti Ti Ti Ti Ti Ti Ti Ti Ti Ti Ti Ti Ti Ti Ti Ti Ti Ti Ti Ti Ti Ti Ti Ti Ti Ti Ti Ti Ti Ti Ti Ti Ti Ti Ti Ti Ti Ti Ti Ti Ti Ti Ti Ti Ti Ti Ti Ti Ti Ti Ti Ti Ti Ti Ti Ti N N N N N N N N N N N N N N N N N N N N N N N N N N N N N N N N N N N N N N N N N N N N N N N N N N N N N N N N N N N N N N N N N N N N N N N N N N N N N N N N N N N N N N N N N N N N N N N N N N N N N N N N N N N N N N N N N N N N N N N N O", "lowest_form_A": [[4.51, 8.87, 0.07], [3.05, 2.56, 0.81], [1.46, 4.84, 1.36], [4.5, 5.07, 1.37], [1.5, 5.07, 23.82], [4.45, 4.84, 23.83], [0.05, 2.56, 24.38], [1.52, 8.87, 25.12], [4.51, 17.85, 0.07], [3.05, 11.54, 0.81], [1.46, 13.82, 1.36], [4.5, 14.05, 1.37], [1.5, 14.05, 23.82], [4.45, 13.82, 23.83], [0.05, 11.54, 24.38], [1.52, 17.85, 25.12], [2.98, 4.45, 0.02], [4.49, 6.99, 0.69], [3.0, 0.48, 1.34], [0.03, 0.4, 1.38], [3.02, 0.4, 23.81], [0.0, 0.48, 23.84], [1.49, 6.99, 24.5], [5.97, 4.45, 25.17], [2.98, 13.43, 0.02], [4.49, 15.97, 0.69], [3.0, 9.46, 1.34], [0.03, 9.38, 1.38], [3.02, 9.38, 23.81], [0.0, 9.46, 23.84], [1.49, 15.97, 24.5], [5.97, 13.43, 25.17], [5.93, 7.45, 2.13], [3.05, 7.5, 2.13], [1.48, 1.0, 2.69], [4.52, 1.02, 2.72], [5.98, 3.47, 3.4], [2.99, 3.53, 3.53], [1.49, 5.98, 4.15], [4.49, 5.97, 4.17], [0.0, 8.48, 4.86], [2.99, 8.48, 4.88], [4.49, 2.0, 5.57], [1.5, 2.0, 5.57], [0.01, 4.48, 6.26], [2.99, 4.51, 6.31], [1.5, 6.99, 7.0], [4.49, 6.99, 7.0], [0.01, 0.51, 7.68], [2.98, 0.5, 7.66], [4.5, 3.03, 8.35], [1.49, 3.01, 8.39], [-0.0, 5.46, 9.05], [2.99, 5.52, 9.17], [4.46, 7.96, 9.86], [1.51, 7.99, 9.89], [5.94, 1.49, 10.37], [3.04, 1.54, 10.36], [4.47, 3.96, 11.19], [1.53, 4.15, 11.23], [5.94, 6.43, 11.79], [4.48, 0.25, 12.54], [1.48, 0.12, 12.66], [2.97, 6.39, 13.42], [4.54, 4.06, 13.97], [1.48, 3.91, 13.99], [2.93, 1.46, 14.75], [0.05, 1.52, 14.76], [4.51, 7.97, 15.3], [1.47, 7.95, 15.33], [0.01, 5.5, 16.02], [2.99, 5.46, 16.17], [4.49, 2.99, 16.81], [1.48, 3.01, 16.82], [6.0, 0.49, 17.52], [2.99, 0.48, 17.54], [1.5, 6.98, 18.19], [4.49, 6.98, 18.19], [5.98, 4.5, 18.88], [3.0, 4.47, 18.93], [1.5, 1.99, 19.62], [4.49, 1.98, 19.62], [5.98, 8.47, 20.3], [2.99, 8.47, 20.33], [1.49, 5.96, 21.02], [4.48, 5.98, 21.04], [5.99, 3.52, 21.66], [2.99, 3.46, 21.78], [1.53, 1.01, 22.47], [4.47, 0.99, 22.5], [0.06, 7.5, 23.06], [2.94, 7.44, 23.06], [5.93, 16.42, 2.13], [3.05, 16.48, 2.13], [1.48, 9.98, 2.69], [4.52, 9.99, 2.72], [5.98, 12.45, 3.4], [3.0, 12.5, 3.53], [1.49, 14.96, 4.15], [4.49, 14.94, 4.17], [0.0, 17.46, 4.86], [2.99, 17.46, 4.89], [4.49, 10.97, 5.57], [1.49, 10.97, 5.57], [0.01, 13.46, 6.25], [2.99, 13.49, 6.31], [1.5, 15.97, 7.0], [4.49, 15.97, 7.0], [0.01, 9.47, 7.65], [2.99, 9.48, 7.7], [4.5, 12.0, 8.4], [1.52, 11.99, 8.4], [0.0, 14.44, 9.04], [3.0, 14.5, 9.18], [4.46, 16.95, 9.85], [1.51, 16.96, 9.89], [5.92, 10.46, 10.44], [3.05, 10.52, 10.43], [4.48, 12.89, 11.22], [1.53, 13.12, 11.23], [5.93, 15.42, 11.79], [4.47, 9.1, 12.52], [1.48, 9.1, 12.67], [2.93, 15.4, 13.41], [4.53, 13.12, 13.96], [1.49, 12.89, 13.98], [2.94, 10.45, 14.76], [0.06, 10.52, 14.76], [4.51, 16.96, 15.31], [1.46, 16.93, 15.34], [0.0, 14.49, 16.01], [2.99, 14.43, 16.15], [4.49, 11.97, 16.77], [1.52, 11.98, 16.81], [5.98, 9.47, 17.49], [3.0, 9.46, 17.51], [1.5, 15.96, 18.19], [4.49, 15.96, 18.19], [5.98, 13.48, 18.88], [3.0, 13.45, 18.93], [1.49, 10.97, 19.62], [4.49, 10.97, 19.61], [5.98, 17.45, 20.3], [3.0, 17.45, 20.32], [1.49, 14.94, 21.02], [4.48, 14.95, 21.04], [5.99, 12.5, 21.66], [2.99, 12.44, 21.79], [1.53, 9.99, 22.47], [4.47, 9.97, 22.5], [0.06, 16.47, 23.06], [2.94, 16.42, 23.06], [1.55, 2.98, 2.07], [4.43, 3.01, 2.08], [2.97, 5.49, 2.76], [0.01, 5.47, 2.76], [4.49, 7.99, 3.48], [1.5, 7.98, 3.48], [3.0, 1.5, 4.16], [0.01, 1.5, 4.16], [1.49, 3.99, 4.88], [4.5, 3.99, 4.88], [2.99, 6.49, 5.58], [0.0, 6.48, 5.59], [1.49, 0.0, 6.27], [4.49, 0.0, 6.27], [2.99, 2.5, 6.97], [-0.0, 2.5, 6.98], [4.48, 5.01, 7.68], [1.5, 5.0, 7.7], [2.99, 7.49, 8.41], [5.98, 7.49, 8.42], [1.48, 1.0, 9.06], [4.49, 0.99, 9.03], [2.98, 3.52, 9.79], [0.02, 3.49, 9.82], [4.54, 5.98, 10.51], [1.44, 6.01, 10.52], [2.96, 8.59, 11.21], [5.99, 8.51, 11.25], [4.49, 1.99, 11.52], [0.02, 4.52, 12.57], [3.01, 4.47, 12.62], [1.5, 1.98, 13.34], [2.99, 8.48, 13.94], [5.96, 8.57, 13.98], [4.43, 5.98, 14.68], [1.56, 5.97, 14.69], [3.0, 3.49, 15.42], [5.99, 3.51, 15.42], [1.47, 0.98, 16.12], [4.49, 0.97, 16.16], [3.0, 7.48, 16.77], [5.98, 7.48, 16.78], [4.5, 4.99, 17.5], [1.49, 4.99, 17.5], [2.99, 2.49, 18.21], [5.99, 2.49, 18.22], [4.49, -0.01, 18.91], [1.49, -0.01, 18.91], [2.99, 6.48, 19.6], [5.98, 6.48, 19.61], [1.51, 3.98, 20.31], [4.48, 3.98, 20.32], [3.0, 1.49, 21.03], [0.0, 1.49, 21.03], [4.49, 7.98, 21.71], [1.5, 7.98, 21.71], [3.0, 5.47, 22.43], [5.96, 5.49, 22.43], [1.44, 3.0, 23.11], [4.54, 2.98, 23.12], [1.55, 11.96, 2.07], [4.43, 11.98, 2.08], [2.97, 14.47, 2.76], [0.01, 14.45, 2.76], [4.49, 16.96, 3.48], [1.5, 16.96, 3.48], [3.0, 10.48, 4.16], [0.01, 10.48, 4.16], [1.49, 12.97, 4.88], [4.5, 12.96, 4.88], [2.99, 15.46, 5.58], [0.0, 15.46, 5.59], [1.5, 8.98, 6.27], [4.49, 8.98, 6.28], [3.0, 11.48, 6.98], [0.01, 11.48, 6.97], [4.48, 13.98, 7.69], [1.51, 13.98, 7.7], [2.98, 16.47, 8.41], [5.98, 16.47, 8.41], [1.51, 9.98, 9.06], [4.49, 9.98, 9.09], [2.98, 12.49, 9.82], [0.03, 12.48, 9.79], [4.55, 14.96, 10.51], [1.45, 14.98, 10.52], [2.98, 17.6, 11.21], [5.96, 17.5, 11.25], [4.5, 10.97, 11.87], [0.0, 13.46, 12.57], [3.01, 13.5, 12.62], [1.51, 10.96, 13.34], [3.0, 17.46, 13.94], [5.97, 17.55, 13.99], [4.43, 14.97, 14.67], [1.55, 14.95, 14.68], [3.02, 12.46, 15.37], [5.97, 12.48, 15.38], [1.52, 9.95, 16.12], [4.49, 9.96, 16.11], [2.99, 16.45, 16.78], [5.98, 16.45, 16.78], [4.5, 13.97, 17.49], [1.49, 13.97, 17.5], [3.0, 11.47, 18.21], [5.98, 11.47, 18.22], [4.49, 8.97, 18.92], [1.51, 8.97, 18.92], [2.99, 15.45, 19.6], [5.98, 15.45, 19.61], [1.51, 12.96, 20.31], [4.48, 12.96, 20.32], [3.0, 10.47, 21.03], [0.0, 10.47, 21.03], [4.49, 16.95, 21.71], [1.5, 16.96, 21.71], [3.0, 14.45, 22.43], [5.96, 14.47, 22.43], [1.44, 11.98, 23.11], [4.54, 11.96, 23.12], [-1.5, 10.94, 13.74]], "top_of_the_easiest_route_A": [[4.51, 8.87, 0.07], [3.05, 2.56, 0.81], [1.46, 4.84, 1.36], [4.5, 5.07, 1.37], [1.5, 5.07, 23.82], [4.45, 4.84, 23.83], [0.05, 2.56, 24.38], [1.52, 8.87, 25.12], [4.51, 17.85, 0.07], [3.05, 11.54, 0.81], [1.46, 13.82, 1.36], [4.5, 14.05, 1.37], [1.5, 14.05, 23.82], [4.45, 13.82, 23.83], [0.05, 11.54, 24.38], [1.52, 17.85, 25.12], [2.98, 4.45, 0.02], [4.49, 6.99, 0.69], [3.0, 0.48, 1.34], [0.03, 0.4, 1.38], [3.02, 0.4, 23.81], [0.0, 0.48, 23.84], [1.49, 6.99, 24.5], [5.97, 4.45, 25.17], [2.98, 13.43, 0.02], [4.49, 15.97, 0.69], [3.0, 9.46, 1.34], [0.03, 9.38, 1.38], [3.02, 9.38, 23.81], [0.0, 9.46, 23.84], [1.49, 15.97, 24.5], [5.97, 13.43, 25.17], [5.94, 7.45, 2.13], [3.06, 7.5, 2.13], [1.49, 1.0, 2.68], [4.53, 1.02, 2.72], [5.98, 3.48, 3.4], [3.0, 3.53, 3.53], [1.5, 5.99, 4.15], [4.49, 5.97, 4.17], [0.02, 8.49, 4.86], [3.0, 8.48, 4.88], [4.5, 2.01, 5.56], [1.5, 2.01, 5.57], [0.02, 4.49, 6.25], [3.0, 4.54, 6.3], [1.51, 7.01, 7.0], [4.51, 7.01, 6.99], [0.04, 0.51, 7.65], [3.01, 0.51, 7.68], [4.5, 3.03, 8.38], [1.53, 3.04, 8.38], [0.01, 5.5, 9.03], [3.0, 5.52, 9.16], [4.49, 7.97, 9.86], [1.53, 7.98, 9.89], [6.06, 1.5, 10.41], [3.01, 1.53, 10.32], [4.47, 4.15, 11.21], [1.53, 4.15, 11.2], [6.06, 6.45, 11.78], [4.51, 0.1, 12.65], [1.47, 0.11, 12.64], [2.98, 6.31, 13.47], [4.51, 3.9, 13.98], [1.45, 3.9, 13.97], [2.98, 1.47, 14.66], [0.11, 1.49, 14.8], [4.52, 7.93, 15.31], [1.42, 7.93, 15.3], [0.0, 5.48, 16.02], [2.98, 5.45, 16.18], [4.48, 2.99, 16.8], [1.48, 2.99, 16.81], [5.99, 0.48, 17.52], [2.97, 0.5, 17.5], [1.48, 6.96, 18.2], [4.49, 6.96, 18.2], [5.98, 4.49, 18.88], [2.99, 4.45, 18.93], [1.49, 1.97, 19.62], [4.48, 1.97, 19.62], [5.97, 8.47, 20.3], [2.99, 8.47, 20.33], [1.49, 5.95, 21.03], [4.48, 5.97, 21.05], [5.98, 3.52, 21.66], [2.98, 3.46, 21.79], [1.53, 1.01, 22.46], [4.47, 0.99, 22.5], [0.05, 7.49, 23.06], [2.94, 7.44, 23.06], [5.93, 16.43, 2.13], [3.06, 16.48, 2.13], [1.48, 9.98, 2.69], [4.53, 10.0, 2.72], [5.98, 12.45, 3.4], [3.0, 12.51, 3.53], [1.5, 14.97, 4.15], [4.49, 14.96, 4.17], [0.01, 17.46, 4.86], [3.0, 17.47, 4.88], [4.49, 10.98, 5.56], [1.51, 10.98, 5.57], [0.01, 13.47, 6.25], [3.0, 13.5, 6.3], [1.51, 15.98, 7.0], [4.5, 15.98, 7.0], [-0.01, 9.5, 7.67], [3.0, 9.5, 7.68], [4.51, 12.02, 8.35], [1.5, 12.01, 8.38], [0.01, 14.46, 9.03], [3.0, 14.53, 9.18], [4.48, 16.99, 9.86], [1.54, 16.98, 9.85], [5.96, 10.47, 10.36], [3.02, 10.59, 10.43], [4.5, 12.96, 11.2], [1.53, 12.95, 11.22], [5.93, 15.44, 11.79], [4.42, 9.19, 12.54], [1.61, 9.24, 12.58], [2.98, 15.42, 13.37], [4.48, 13.11, 13.96], [1.46, 13.1, 13.97], [2.95, 10.43, 14.99], [-0.1, 10.48, 14.78], [4.48, 16.9, 15.33], [1.48, 16.89, 15.32], [-0.04, 14.46, 16.02], [2.98, 14.4, 16.16], [4.49, 11.97, 16.8], [1.45, 11.98, 16.83], [5.95, 9.45, 17.52], [2.98, 9.41, 17.57], [1.5, 15.95, 18.19], [4.48, 15.95, 18.19], [5.97, 13.46, 18.88], [2.99, 13.43, 18.95], [1.48, 10.96, 19.62], [4.48, 10.95, 19.62], [5.97, 17.44, 20.31], [2.99, 17.43, 20.34], [1.49, 14.93, 21.02], [4.48, 14.95, 21.04], [5.98, 12.49, 21.66], [2.98, 12.43, 21.79], [1.52, 9.98, 22.47], [4.47, 9.96, 22.5], [0.06, 16.47, 23.06], [2.94, 16.42, 23.06], [1.55, 2.98, 2.07], [4.44, 3.01, 2.08], [2.97, 5.5, 2.76], [0.02, 5.48, 2.76], [4.5, 7.99, 3.47], [1.5, 7.99, 3.48], [3.0, 1.51, 4.15], [0.02, 1.5, 4.16], [1.5, 4.0, 4.87], [4.51, 4.0, 4.88], [3.0, 6.5, 5.58], [0.01, 6.5, 5.58], [1.51, 0.01, 6.26], [4.5, 0.01, 6.26], [3.01, 2.51, 6.96], [0.02, 2.52, 6.96], [4.49, 5.02, 7.69], [1.52, 5.02, 7.68], [3.0, 7.51, 8.4], [6.0, 7.5, 8.41], [1.55, 1.02, 9.04], [4.49, 1.02, 9.06], [3.0, 3.52, 9.83], [0.04, 3.53, 9.77], [4.56, 6.01, 10.51], [1.45, 6.01, 10.52], [3.02, 8.61, 11.2], [6.0, 8.52, 11.23], [4.51, 1.96, 13.33], [0.0, 4.52, 12.57], [2.99, 4.45, 12.6], [1.47, 1.96, 13.33], [2.98, 8.32, 13.96], [5.92, 8.58, 13.98], [4.42, 5.94, 14.7], [1.54, 5.94, 14.7], [2.98, 3.46, 15.4], [5.99, 3.48, 15.38], [1.49, 0.97, 16.1], [4.48, 0.97, 16.11], [2.98, 7.45, 16.79], [5.98, 7.46, 16.78], [4.49, 4.97, 17.51], [1.47, 4.97, 17.51], [2.98, 2.48, 18.21], [5.96, 2.48, 18.22], [4.47, -0.02, 18.91], [1.5, -0.02, 18.91], [2.98, 6.46, 19.61], [5.98, 6.47, 19.61], [1.5, 3.97, 20.31], [4.47, 3.98, 20.32], [3.0, 1.48, 21.03], [-0.0, 1.48, 21.04], [4.49, 7.97, 21.71], [1.49, 7.97, 21.72], [3.0, 5.46, 22.43], [5.96, 5.49, 22.44], [1.44, 3.0, 23.11], [4.54, 2.98, 23.12], [1.55, 11.96, 2.07], [4.44, 11.99, 2.08], [2.97, 14.48, 2.75], [0.01, 14.46, 2.76], [4.5, 16.97, 3.48], [1.5, 16.97, 3.48], [3.0, 10.48, 4.15], [0.01, 10.48, 4.16], [1.49, 12.98, 4.87], [4.51, 12.97, 4.88], [3.0, 15.47, 5.58], [0.01, 15.48, 5.58], [1.5, 8.99, 6.28], [4.5, 8.99, 6.28], [3.0, 11.49, 6.97], [0.01, 11.49, 6.97], [4.49, 14.0, 7.68], [1.52, 14.0, 7.69], [3.01, 16.48, 8.41], [6.0, 16.49, 8.42], [1.5, 9.99, 9.07], [4.52, 9.98, 9.04], [3.01, 12.53, 9.77], [-0.0, 12.49, 9.8], [4.55, 14.99, 10.51], [1.46, 14.99, 10.51], [3.0, 17.66, 11.21], [6.01, 17.52, 11.26], [4.65, 11.01, 11.58], [-0.01, 13.5, 12.57], [2.99, 13.46, 12.61], [7.41, 2.04, 11.75], [2.99, 17.45, 13.95], [6.02, 17.55, 13.98], [4.43, 14.94, 14.68], [1.53, 14.94, 14.68], [2.97, 12.45, 15.4], [5.95, 12.45, 15.37], [1.44, 9.93, 16.17], [4.49, 9.94, 16.14], [2.98, 16.44, 16.78], [5.97, 16.43, 16.78], [4.49, 13.96, 17.51], [1.48, 13.96, 17.51], [2.98, 11.46, 18.22], [5.98, 11.45, 18.22], [4.49, 8.95, 18.93], [1.48, 8.95, 18.93], [2.98, 15.45, 19.6], [5.97, 15.44, 19.61], [1.5, 12.95, 20.31], [4.47, 12.95, 20.32], [3.0, 10.46, 21.04], [-0.0, 10.46, 21.04], [4.49, 16.95, 21.71], [1.49, 16.95, 21.72], [3.0, 14.44, 22.43], [5.96, 14.46, 22.44], [1.44, 11.98, 23.11], [4.54, 11.95, 23.13], [3.36, 10.65, 13.31]]}, "run_times": ["search for forms and paths on the learned potential PET-MAD, 2 runs (129 to 273 atoms): 39 to 18,242 s each on 16 vCPUs (AMD EPYC).", "r²SCAN relaxations of forms, paths and saddles in the DFT code, 24 runs (129 to 273 atoms): 9 to 223 s each on one H100.", "force constants on the learned potential PET-MAD, from which DFT's optimiser starts, 16 runs (129 to 273 atoms): 26 to 504 s each on 8 vCPUs (AMD EPYC, Intel Xeon).", "search for forms and paths on the learned potential PET-MAD, 28 runs (129 to 273 atoms): 2 to 4,631 s each on 8 vCPUs (AMD EPYC, Intel Xeon).", "r²SCAN single point, with a search for lower electronic states, in the DFT code, 15 runs (129 to 273 atoms): 31 to 118 s each on one H100.", "PBEsol stresses of the perfect crystal, for its lattice, in the DFT code (2 atoms): 5 s on 16 vCPUs (AMD EPYC).", "PBEsol single point, with a search for lower electronic states, in the DFT code, 10 runs (129 to 273 atoms): 20 to 54 s each on one H100.", "RPBE stresses of the perfect crystal, for its lattice, in the DFT code (2 atoms): 5 s on 16 vCPUs (AMD EPYC).", "RPBE single point, with a search for lower electronic states, in the DFT code, 10 runs (129 to 273 atoms): 21 to 58 s each on one H100.", "r²SCAN relaxations of forms, paths and saddles in the DFT code, 22 runs (129 atoms): 219 to 8,029 s each on 8 vCPUs (AMD EPYC 9755, Intel Xeon).", "r²SCAN single point, with a search for lower electronic states, in the DFT code (128 atoms): 276 s on 16 vCPUs (AMD EPYC).", "PBEsol single point, with a search for lower electronic states, in the DFT code (128 atoms): 163 s on 16 vCPUs (AMD EPYC).", "RPBE single point, with a search for lower electronic states, in the DFT code (128 atoms): 169 s on 16 vCPUs (AMD EPYC)."]}